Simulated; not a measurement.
{"title": "Dissociative adsorption, on bare Ni(111): N₂H₄ dissociates at its N–N bond", "sort": "dissociative adsorption", "process": "Steps of this sort occur in chemical vapour and atomic layer deposition. These molecules and this surface are one of many combinations that were calculated for comparison, and need not be a working process.", "equation": "N₂H₄ → NH₂* + NH₂*", "notation": "A star marks what is bound to the surface.", "surface": "bare Ni(111)", "molecules": ["N₂H₄, hydrazine"], "series": [{"series": "on several surfaces: N₂H₄ dissociates at its N–N bond", "what_changes": "the surface", "here": "bare Ni(111)"}], "method": {"slab": "The slab was cut from the bulk crystal, with 4 atomic layers. The lowest 2 are held at the bulk's places. The cell has r²SCAN+rVV10's own lattice constants. For this record DFT relaxed all but the 32 held atoms of the slab's 64 (Ni₆₄), in a periodic cell of 9.80 by 9.80 Å at 120° (0.83 nm²) that is 22.5 Å high.", "dft": "Plane-wave PAW DFT in our DFT code, with a cutoff of 510 eV (around which the plane waves fade out), a 3×3 mesh of k-points shifted from Γ by 0.5 and 0.5 of a step, Gaussian smearing of 0.2 eV and a dipole correction. Each gas is one molecule in a box, at the same cutoff. Structures were converged on r²SCAN+rVV10's own forces, to 0.03 eV/Å unless a doubt says otherwise, by our optimiser, in which a learned potential only chooses the next point. Each energy is then a single point with a search for lower electronic states, magnetic ones included. That search keeps the metal's magnetic order.", "search": "Paths were searched with the potential PET-MAD (PET-MAD-S 1.6, learned from r²SCAN without spin), with D3(BJ) added. From 2 choices of reacting atoms it relaxed 197 poses with the bonds half made, tried to climb from 14 of them to saddles, and drove the bonds from 20 other starts, and found 22 paths, repeats included. The choices were of these sorts: over one Ni atom; with the molecule's N brought to a Ni atom bonded to nine Ni, and its N to a Ni atom bonded to nine Ni. A second learned potential made 121 further searches for saddles and relaxed 200 poses of the adsorbed gas. 2 of the lowest paths were then tried in DFT. The record gives one that runs downhill from the gas if there is one, and otherwise the lowest, preferring those without side reactions. Each saddle has a negative curvature in DFT, and was followed down on both sides. A lower path, or another reaction altogether, may exist. Any barrier between the gas and the path's start wasn't searched for in DFT.", "zero_point_terms": "They are harmonic, from the vibrations of 8 atoms at and around the reacting bonds, with all the others held. Each is for r²SCAN+rVV10's own states, and needn't suit a method whose value is between others.", "warnings": "The optimiser's points go through the program's interface for dynamics, which can warn of a trajectory's energy whenever the search jumps to an unrelated structure. A real change of electronic state at a given structure shows against its single point, and is then listed as a doubt."}, "known_errors": ["This sort of step missed our check against measurements. Against 10 barriers from the gas to the dissociation of H₂, CH₄ and NH₃ on elemental metals, derived from experiments, r²SCAN+rVV10 was off by 0.34 eV on average (55% of their mean size), and too low in 9. Of 24 differences over 0.3 eV between those cases, r²SCAN+rVV10 had the right sign in 24, and was off by 0.26 eV (35%) on average. Most of the references are for a rigid face, where ours relaxes. That of H₂ on Ru is on the way in from the gas, where ours is a later saddle. No precursor was checked.", "In 97 random steps of this kind, searched with one potential, a second search with twice the tries found a path more than 0.1 eV lower, or one with no barrier, in 16, where barriers averaged 0.9 eV. Three slower ones hadn't ended, and neither search can find a mechanism that wasn't among its routes.", "On our structures, mostly of non-metals, VASP's single points repeated 133 of r²SCAN+rVV10's barriers to 0.008 eV on average (1% of their mean size), and 159 reaction energies to 0.012 eV (1%). A finer k-mesh moved such values by under 0.01 eV on average (under 1%), and by 0.17 eV at most.", "Energies are electronic ones, extrapolated to no smearing, with no zero-point, thermal or entropy terms and no spin–orbit coupling. They hold for this slab and coverage, and the slab's size wasn't varied for this case."], "reacting_bonds": {"site_and_mechanism": "with the molecule's N brought to a Ni atom bonded to nine Ni, and its N to a Ni atom bonded to nine Ni", "bonds_to_break": ["N65–N66"], "pairs_that_the_search_drew_together": ["N65–Ni51", "N66–Ni52"]}, "outcome": "One saddle was found on the path.", "values": [{"quantity": "barrier", "definition": "The energy of the saddle less that of the path's start.", "eV": {"r²SCAN+rVV10": 0.64, "rev-vdW-DF2": 0.52, "RPBE": 0.51}, "agreement": "The slab's 2 methods with dispersion span 0.12 eV, or 19% of r²SCAN+rVV10's value.", "zero_point_term_to_add_eV": {"r²SCAN+rVV10": -0.14}}, {"quantity": "saddle's energy from the gas", "definition": "The energy of the saddle less that of the reactants apart. It's negative where the saddle lies below the gas's level.", "eV": {"r²SCAN+rVV10": -0.79, "rev-vdW-DF2": -0.72, "RPBE": 0.17}, "zero_point_term_to_add_eV": {"r²SCAN+rVV10": -0.07}}, {"quantity": "reverse barrier", "definition": "The energy of the saddle less that of the path's end.", "eV": {"r²SCAN+rVV10": 2.28, "rev-vdW-DF2": 1.91, "RPBE": 1.83}, "agreement": "The slab's 2 methods with dispersion span 0.37 eV, or 16% of r²SCAN+rVV10's value.", "zero_point_term_to_add_eV": {"r²SCAN+rVV10": -0.03}}, {"quantity": "adsorption energy", "definition": "The energy of the path's start less that of the reactants apart. It's negative where the gas binds, before it reacts. Only places near the reacting sites were searched.", "eV": {"r²SCAN+rVV10": -1.44, "rev-vdW-DF2": -1.24, "RPBE": -0.34}, "zero_point_term_to_add_eV": {"r²SCAN+rVV10": 0.07}}, {"quantity": "reaction energy", "definition": "The energy of the path's end less that of the reactants apart. It's negative where the step releases energy. The product is the minimum in which this path ends, and may not be the lowest.", "eV": {"r²SCAN+rVV10": -3.08, "rev-vdW-DF2": -2.63, "RPBE": -1.66}, "zero_point_term_to_add_eV": {"r²SCAN+rVV10": -0.05}}], "rate_constants": {"about": "log₁₀ of rates in s⁻¹ over one saddle at one site, by harmonic transition-state theory. Each takes its method's energies, and r²SCAN+rVV10's quantum vibrations of the atoms that the zero-point terms cover, with those under 50 cm⁻¹ raised to that. The spread is that of the methods with dispersion. It isn't the whole error, since tunnelling, other paths, anharmonic motion and the other atoms' entropy are left out. None is given where a barrier is too low for the theory, or from a molecule that the method binds by under 3kT. They haven't been checked against measurements, and aren't rates of growth or etching.", "tables": [{"of": "From the path's start over the saddle. The molecule can desorb instead, so this doesn't rank gases by how readily they react.", "rates": [{"celsius": 100, "log10_per_second": {"r²SCAN+rVV10": 6.0, "rev-vdW-DF2": 7.6, "RPBE": 7.8}, "spread_in_decades": 1.6}, {"celsius": 200, "log10_per_second": {"r²SCAN+rVV10": 7.5, "rev-vdW-DF2": 8.8, "RPBE": 8.9}, "spread_in_decades": 1.3}, {"celsius": 300, "log10_per_second": {"r²SCAN+rVV10": 8.5, "rev-vdW-DF2": 9.6, "RPBE": 9.7}, "spread_in_decades": 1.1}, {"celsius": 400, "log10_per_second": {"r²SCAN+rVV10": 9.2, "rev-vdW-DF2": 10.1, "RPBE": 10.2}, "spread_in_decades": 0.9}]}, {"of": "Backwards from the path's end over the saddle.", "rates": [{"celsius": 100, "log10_per_second": {"r²SCAN+rVV10": -17.3, "rev-vdW-DF2": -12.3, "RPBE": -11.1}, "spread_in_decades": 5.0}, {"celsius": 200, "log10_per_second": {"r²SCAN+rVV10": -10.8, "rev-vdW-DF2": -6.9, "RPBE": -5.9}, "spread_in_decades": 3.9}, {"celsius": 300, "log10_per_second": {"r²SCAN+rVV10": -6.5, "rev-vdW-DF2": -3.3, "RPBE": -2.5}, "spread_in_decades": 3.2}, {"celsius": 400, "log10_per_second": {"r²SCAN+rVV10": -3.6, "rev-vdW-DF2": -0.8, "RPBE": -0.2}, "spread_in_decades": 2.8}]}]}, "notes": ["A separate search over sites and conformers found no product of this equation alone that lies more than 0.05 eV below this path's."], "states": {"about": "All of these are r²SCAN+rVV10's, unless a key names another method. An atom's number is its place in the cell, and a bonded neighbour is any atom within about 1.3 times the sum of the covalent radii, which at a saddle can be a mere contact. Energies count from the surface before the step, with any arriving gas far away. An imaginary wavenumber is from DFT's curvature along a direction that the optimiser's model gave, so its size is a lower limit. Stiff vibrations are the harmonic ones above 1300 cm⁻¹, of the atoms around the reacting bonds alone. Atoms' moments are Hirshfeld's. Where a molecule has no bound empty level, its LUMO is a state of its box. A d band's centre is taken from 10 eV below the Fermi level to 5 eV above. The dipole is the whole cell's, and is positive where its positive end is on top.", "in_order": [{"state": "the surface before the step", "is": "a minimum", "bonded_neighbours_Å": {"Ni51": "9 Ni at 2.44 to 2.45", "Ni52": "9 Ni at 2.44 to 2.45"}, "bader_charges_e": {"Ni51": -0.03, "Ni52": -0.03}, "moments_muB": {"cell": 50.64, "Ni51": 0.81, "Ni52": 0.81}, "work_function_eV": 4.99, "d_band_centres_from_the_fermi_level_eV": {"Ni51": -1.93, "Ni52": -1.93}, "cell's_moment_by_method_muB": {"r²SCAN+rVV10": 50.6, "rev-vdW-DF2": 41.1, "RPBE": 41.9}, "dipole_e_Å": 0.0}, {"state": "the arriving gas", "is": "a molecule of N₂H₄", "lengths_Å": {"N65–N66": 1.43}, "stiff_vibrations_per_cm": [1305, 1338, 1673, 1686, 3441, 3453, 3547, 3556], "bonded_neighbours_Å": {"N65": "H68 1.01, H67 1.02, N66 1.43", "N66": "H69 1.01, H70 1.02, N65 1.43"}, "bader_charges_e": {"N65": -0.69, "N66": -0.69}, "homo_lumo_gap_eV": {"r²SCAN+rVV10": 5.77}}, {"state": "the path's start", "is": "a minimum", "energy_eV": -1.44, "lengths_Å": {"N65–N66": 1.48, "N65–Ni51": 2.02, "N66–Ni52": 2.02}, "stiff_vibrations_per_cm": [1391, 1586, 1604, 3392, 3405, 3488, 3501], "bonded_neighbours_Å": {"Ni51": "N65 2.02, 9 Ni at 2.45 to 2.51", "Ni52": "N66 2.02, 9 Ni at 2.45 to 2.51", "N65": "H67 1.02, H68 1.02, N66 1.48, Ni51 2.02", "N66": "H69 1.02, H70 1.02, N65 1.48, Ni52 2.02"}, "bader_charges_e": {"Ni51": 0.15, "Ni52": 0.15, "N65": -0.73, "N66": -0.73, "sum over the atoms from the gas": 0.15}, "moments_muB": {"cell": 50.13, "Ni51": 0.77, "Ni52": 0.77, "N65": 0.02, "N66": 0.02}, "work_function_eV": 3.26, "dipole_e_Å": 0.8}, {"state": "the saddle", "is": "a saddle", "energy_eV": -0.79, "lengths_Å": {"N65–N66": 2.01, "N65–Ni51": 1.88, "N66–Ni52": 1.88}, "imaginary_wavenumber_per_cm": 506, "stiff_vibrations_per_cm": [1495, 1517, 3402, 3406, 3520, 3521], "bonded_neighbours_Å": {"Ni51": "N65 1.88, 9 Ni at 2.44 to 2.52", "Ni52": "N66 1.88, 9 Ni at 2.45 to 2.52", "N65": "H68 1.02, H67 1.02, Ni51 1.88", "N66": "H69 1.02, H70 1.02, Ni52 1.88"}, "bader_charges_e": {"Ni51": 0.21, "Ni52": 0.21, "N65": -0.88, "N66": -0.88, "sum over the atoms from the gas": -0.24}, "moments_muB": {"cell": 50.39, "Ni51": 0.7, "Ni52": 0.7, "N65": 0.15, "N66": 0.16}, "work_function_eV": 3.75, "dipole_e_Å": 0.57}, {"state": "the path's end", "is": "a minimum", "energy_eV": -3.08, "lengths_Å": {"N65–N66": 4.9, "N65–Ni51": 1.93, "N66–Ni52": 1.93}, "stiff_vibrations_per_cm": [1557, 1559, 3426, 3426, 3503, 3503], "bonded_neighbours_Å": {"Ni51": "N65 1.93, 9 Ni at 2.44 to 2.53", "Ni52": "N66 1.93, 9 Ni at 2.44 to 2.53", "N65": "H68 1.02, H67 1.02, Ni51 1.93, Ni50 1.93", "N66": "H70 1.02, H69 1.02, Ni52 1.93, Ni49 1.93"}, "bader_charges_e": {"Ni51": 0.19, "Ni52": 0.19, "N65": -1.15, "N66": -1.15, "sum over the atoms from the gas": -0.82}, "moments_muB": {"cell": 50.07, "Ni51": 0.71, "Ni52": 0.71, "N65": 0.06, "N66": 0.06}, "work_function_eV": 4.08, "dipole_e_Å": 0.42, "other_bonds_since_the_reactants": "Ni49–N66 and Ni50–N65 formed"}]}, "structures": {"about": "Positions in Å of the reacting groups and the atoms that hold them, with the vacuum along +z. The slab is periodic in its plane, so two bonded atoms may be printed a cell apart. The minima and saddles are r²SCAN+rVV10's.", "the path's start": "Ni49 0.00 5.67 11.98; Ni50 3.69 -0.72 11.98; Ni51 2.47 1.40 12.09; Ni52 1.22 3.55 12.09; N65 2.22 1.84 14.04; N66 1.49 3.12 14.04; H67 3.11 1.96 14.53; H68 1.67 1.14 14.53; H69 2.04 3.82 14.53; H70 0.61 2.99 14.54", "the saddle": "Ni49 0.00 5.67 11.98; Ni50 3.69 -0.73 11.98; Ni51 2.47 1.39 12.11; Ni52 1.22 3.55 12.11; N65 2.36 1.61 13.97; N66 1.36 3.35 13.97; H67 3.19 1.83 14.51; H68 1.76 1.01 14.52; H69 1.97 3.96 14.51; H70 0.53 3.14 14.53", "the path's end": "Ni49 0.00 5.66 12.09; Ni50 3.67 -0.72 12.09; Ni51 2.44 1.41 12.09; Ni52 1.22 3.52 12.10; N65 3.15 0.39 13.57; N66 0.70 4.64 13.57; H67 3.87 0.81 14.16; H68 2.45 0.00 14.20; H69 1.42 5.05 14.16; H70 0.00 4.24 14.20"}, "run_times": ["search for the step's paths with the learned potential PET-MAD and D3(BJ) (70 atoms): 974 s on 16 vCPUs (AMD EPYC).", "first guesses at the step's saddles with the learned potential PET-MAD and D3(BJ) (70 atoms): 291 s on 16 vCPUs (AMD EPYC).", "searches for saddles and their ends with a learned potential, and not DFT, 3 runs (70 atoms): 2 to 88 s each on one shared H100.", "turning groups about their bonds, with no energies: 3 s on 4 vCPUs (AMD EPYC).", "relaxations with a learned potential, and not DFT, 2 runs (70 atoms): 15 to 30 s each on one shared H100.", "checks of the proposed structures with the learned potential PET-MAD and D3(BJ), 2 runs (70 atoms): 18 to 70 s each on 8 vCPUs (AMD EPYC).", "r²SCAN+rVV10 relaxation in our DFT code, with the learned potential PET-MAD choosing the steps, 9 runs (64 to 70 atoms): 307 to 1,052 s each on 16 vCPUs (AMD EPYC, Intel Xeon).", "r²SCAN+rVV10 single point in our DFT code, with a search for lower electronic states, 12 runs (64 to 70 atoms): 295 to 992 s each on 16 vCPUs (AMD EPYC, AMD EPYC 9755, Intel Xeon).", "r²SCAN+rVV10 relaxation of a molecule in our DFT code, with the learned potential PET-MAD choosing the steps (6 atoms): 12 s on 8 vCPUs (AMD EPYC).", "r²SCAN+rVV10 single point of a molecule in our DFT code, with a search for lower electronic states (6 atoms): 12 s on 8 vCPUs (AMD EPYC).", "r²SCAN+rVV10 search for saddles and their ends in our DFT code, with the learned potential PET-MAD choosing the steps (70 atoms): 3,840 s on 16 vCPUs (Intel Xeon).", "search for the lowest product with the learned potential PET-MAD and D3(BJ) (70 atoms): 277 s on 16 vCPUs (AMD EPYC).", "rev-vdW-DF2 single point of a molecule in our DFT code, with a search for lower electronic states (6 atoms): 9 s on 8 vCPUs (AMD EPYC).", "RPBE single point of a molecule in our DFT code, with a search for lower electronic states (6 atoms): 5 s on 8 vCPUs (AMD EPYC).", "rev-vdW-DF2 single point in our DFT code, with a search for lower electronic states (64 atoms): 108 s on 16 vCPUs (AMD EPYC).", "RPBE single point in our DFT code, with a search for lower electronic states (64 atoms): 117 s on 16 vCPUs (AMD EPYC).", "rev-vdW-DF2 single points on 3 structures in our DFT code, with a search for lower electronic states (70 atoms): 434 s on 16 vCPUs (AMD EPYC).", "RPBE single points on 3 structures in our DFT code, with a search for lower electronic states (70 atoms): 1,100 s on 16 vCPUs (Intel Xeon).", "r²SCAN+rVV10 force constants by finite differences in our DFT code, 4 runs (64 to 70 atoms): 671 to 2,631 s each on 16 vCPUs (AMD EPYC).", "r²SCAN+rVV10 force constants by finite differences in our DFT code (6 atoms): 61 s on 8 vCPUs (AMD EPYC)."]}